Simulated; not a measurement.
{"series": "The step along [001] on RuAl(110)", "what_changes": "the terraces' width", "about": "These values are gathered from the members' own records, and the series may have further members that aren't given here. A pair of members is compared in the methods that have both. The methods disagree on it if two put it in opposite orders, each by more than any stated margin, and it's otherwise too close to tell if one is within that margin. Signs are counted likewise. A percentage is null where the mean size is within the margin. Agreement between methods doesn't show that they're right.", "quantities": [{"quantity": "the step's energy, in meV/Å, with its lowest ending and the chemical potentials midway", "methods_and_checks": ["Single points in VASP on PBEsol's structures, each stretched to the method's own bulk lattice, at 0 K and with no reconstruction. The slabs are about 18 Å thick, with 0.3 eV of smearing. The method missed our check against 13 measured step energies: r²SCAN+rVV10 was within 20% on Cu, Ag, Pt and Pb, but far off on TiN(111) and Nb(110). Its dipoles were 28% and 76% under two measured ones."], "members": [{"member": "6.3 Å, on (210)", "note": "The energy is negative in r²SCAN+rVV10, PBEsol, RPBE and LDA, by which the unreconstructed terrace may be unstable against forming steps.", "r²SCAN+rVV10": -89.6, "PBEsol": -92.3, "RPBE": -72.5, "LDA": -104.9}, {"member": "10.5 Å, on (320)", "note": "The energy is negative in r²SCAN+rVV10, PBEsol, RPBE and LDA, by which the unreconstructed terrace may be unstable against forming steps.", "r²SCAN+rVV10": -102.9, "PBEsol": -104.9, "RPBE": -84.7, "LDA": -118.5}, {"member": "14.7 Å, on (430)", "note": "The energy is negative in r²SCAN+rVV10, PBEsol, RPBE and LDA, by which the unreconstructed terrace may be unstable against forming steps.", "r²SCAN+rVV10": -103.4, "PBEsol": -107.5, "RPBE": -86.1, "LDA": -121.7}], "agreement": {"margin": 3.0, "all methods": {"on_each_member's_sign": {"agree": 3, "disagree": 0}, "on_each_pair's_order": {"agree": 2, "disagree": 0, "too_close_to_tell": 1}}, "PBEsol against r²SCAN+rVV10": {"on_each_member's_sign": {"agree": 3, "disagree": 0}, "on_each_pair's_order": {"agree": 2, "disagree": 0, "too_close_to_tell": 1}, "mean_difference": -2.93, "mean_absolute_difference_as_percent_of_the_mean_size": 3.0, "mean_absolute_difference_in_changes_between_members_as_percent_of_their_mean_size": 15.2}, "RPBE against r²SCAN+rVV10": {"on_each_member's_sign": {"agree": 3, "disagree": 0}, "on_each_pair's_order": {"agree": 2, "disagree": 0, "too_close_to_tell": 1}, "mean_difference": 17.5, "mean_absolute_difference_as_percent_of_the_mean_size": 17.8, "mean_absolute_difference_in_changes_between_members_as_percent_of_their_mean_size": 8.0}, "LDA against r²SCAN+rVV10": {"on_each_member's_sign": {"agree": 3, "disagree": 0}, "on_each_pair's_order": {"agree": 2, "disagree": 0, "too_close_to_tell": 1}, "mean_difference": -16.4, "mean_absolute_difference_as_percent_of_the_mean_size": 16.6, "mean_absolute_difference_in_changes_between_members_as_percent_of_their_mean_size": 21.7}}}, {"quantity": "the step's dipole, in debye for each period, with its lowest ending and the chemical potentials midway", "methods_and_checks": ["Single points in VASP on PBEsol's structures, each stretched to the method's own bulk lattice, at 0 K and with no reconstruction. The slabs are about 18 Å thick, with 0.3 eV of smearing. The method missed our check against 13 measured step energies: r²SCAN+rVV10 was within 20% on Cu, Ag, Pt and Pb, but far off on TiN(111) and Nb(110). Its dipoles were 28% and 76% under two measured ones."], "members": [{"member": "6.3 Å, on (210)", "note": "The energy is negative in r²SCAN+rVV10, PBEsol, RPBE and LDA, by which the unreconstructed terrace may be unstable against forming steps.", "r²SCAN+rVV10": 0.238, "PBEsol": 0.238, "RPBE": 0.224, "LDA": 0.246}, {"member": "10.5 Å, on (320)", "note": "The energy is negative in r²SCAN+rVV10, PBEsol, RPBE and LDA, by which the unreconstructed terrace may be unstable against forming steps.", "r²SCAN+rVV10": 0.209, "PBEsol": 0.218, "RPBE": 0.196, "LDA": 0.23}, {"member": "14.7 Å, on (430)", "note": "The energy is negative in r²SCAN+rVV10, PBEsol, RPBE and LDA, by which the unreconstructed terrace may be unstable against forming steps.", "r²SCAN+rVV10": 0.2, "PBEsol": 0.209, "RPBE": 0.187, "LDA": 0.221}], "agreement": {"margin": 0.02, "all methods": {"on_each_member's_sign": {"agree": 3, "disagree": 0}, "on_each_pair's_order": {"agree": 1, "disagree": 0, "too_close_to_tell": 2}}, "PBEsol against r²SCAN+rVV10": {"on_each_member's_sign": {"agree": 3, "disagree": 0}, "on_each_pair's_order": {"agree": 1, "disagree": 0, "too_close_to_tell": 2}, "mean_difference": 0.006, "mean_absolute_difference_as_percent_of_the_mean_size": 2.8, "mean_absolute_difference_in_changes_between_members_as_percent_of_their_mean_size": 23.7}, "RPBE against r²SCAN+rVV10": {"on_each_member's_sign": {"agree": 3, "disagree": 0}, "on_each_pair's_order": {"agree": 2, "disagree": 0, "too_close_to_tell": 1}, "mean_difference": -0.0133, "mean_absolute_difference_as_percent_of_the_mean_size": 6.2, "mean_absolute_difference_in_changes_between_members_as_percent_of_their_mean_size": 2.6}, "LDA against r²SCAN+rVV10": {"on_each_member's_sign": {"agree": 3, "disagree": 0}, "on_each_pair's_order": {"agree": 1, "disagree": 0, "too_close_to_tell": 2}, "mean_difference": 0.0167, "mean_absolute_difference_as_percent_of_the_mean_size": 7.7, "mean_absolute_difference_in_changes_between_members_as_percent_of_their_mean_size": 34.2}}}]}